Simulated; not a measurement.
{"formula": "C10H18Cl3EuN2O5", "space_group": "P-1", "property": "band gap", "method": {"name": "HSE06, without phonons or spin–orbit coupling", "program": "dft", "known_error": "We have no test on trivalent europium, whose empty 4f level may set the gap, and in our tests on three chalcogenides of divalent europium, whose gaps start from 4f levels, HSE06 was 1 to 1.5 eV narrower than the measured gap."}, "notes": ["HSE06's band edges were sought on its k-mesh, at points where the ground state's bands lie at or near their edges, and where its own levels pointed to a narrower gap. So a place that symmetry doesn't fix is usually taken from those bands, and is only rough.", "HSE06 with spin–orbit coupling isn't set up here for magnets.", "Spin–orbit coupling, which is left out, splits a partly filled f shell, and may change this gap markedly.", "Coordinates of k are in the reciprocal axes of the conventional cell.", "The remaining notes are on the crystal's structure and ground state.", "r²SCAN puts Eu's filled 4f levels too high, which narrows the gap of a compound of divalent Eu or closes it, and its volume can be 5% too small. It also binds trivalent Eu too weakly, by about 0.6 eV for each Eu atom beyond its usual error, in our test against measurement.", "r²SCAN+rVV10 can choose the wrong magnetic order, or give one to a crystal that really has none."], "caution": "The crystal's structure or ground state is in some doubt; see the notes after the results.", "values": {"band_gap_eV": 2.05, "gap_type": "direct", "valence_top_at": "near k = (0.18, 0.29, −0.35)", "conduction_bottom_at": "near k = (0.18, 0.29, −0.35)", "least_direct_gap_eV": 2.05, "band_gap_with_spin_orbit_eV": null}, "structure": {"cell": {"a": 6.882, "b": 10.983, "c": 11.303, "alpha": 89.01, "beta": 86.8, "gamma": 74.96}, "sites": [["N", "2i", 0.1104, 0.0874, 0.1962], ["N", "2i", 0.159, 0.3199, 0.1518], ["H", "2i", 0.029, 0.4579, 0.6139], ["H", "2i", 0.0272, 0.9589, 0.3104], ["H", "2i", 0.1355, 0.7794, 0.1749], ["H", "2i", 0.1409, 0.4999, 0.2084], ["H", "2i", 0.1969, 0.9214, 0.5205], ["H", "2i", 0.25, 0.455, 0.6378], ["H", "2i", 0.2601, 0.1002, 0.5215], ["H", "2i", 0.267, 0.571, 0.0153], ["H", "2i", 0.3011, 0.9021, 0.6388], ["H", "2i", 0.288, 0.8145, 0.9716], ["H", "2i", 0.3133, 0.2029, 0.8789], ["H", "2i", 0.3221, 0.0264, 0.9201], ["H", "2i", 0.3365, 0.0383, 0.3978], ["H", "2i", 0.3556, 0.3255, 0.4662], ["H", "2i", 0.3504, 0.4199, 0.8473], ["H", "2i", 0.4069, 0.3287, 0.3298], ["H", "2i", 0.4049, 0.6758, 0.3986], ["H", "2i", 0.4444, 0.2449, 0.641], ["Eu", "2i", 0.0047, 0.7338, 0.6538], ["C", "2i", 0.0931, 0.9716, 0.2234], ["C", "2i", 0.1548, 0.8704, 0.1464], ["C", "2i", 0.1814, 0.4362, 0.1337], ["C", "2i", 0.1919, 0.1073, 0.0884], ["C", "2i", 0.2093, 0.236, 0.0623], ["C", "2i", 0.2392, 0.8901, 0.0358], ["C", "2i", 0.2514, 0.4758, 0.0263], ["C", "2i", 0.258, 0.0097, 0.0065], ["C", "2i", 0.277, 0.27, 0.951], ["C", "2i", 0.2983, 0.3912, 0.933], ["O", "2i", 0.113, 0.511, 0.6402], ["O", "2i", 0.2126, 0.0806, 0.4456], ["O", "2i", 0.23, 0.8617, 0.5855], ["O", "2i", 0.2961, 0.3292, 0.3885], ["O", "2i", 0.4517, 0.3264, 0.6069], ["Cl", "2i", 0.0827, 0.6999, 0.4081], ["Cl", "2i", 0.3368, 0.6733, 0.7869], ["Cl", "2i", 0.4118, 0.0621, 0.6922]], "relaxed_in": "r²SCAN+rVV10", "starting_structure": "a measured one from the Crystallography Open Database"}, "ground_state": {"method": "r²SCAN+rVV10", "program": "dft", "energy_above_hull_meV_per_atom": 137, "band_gap_eV": 0.24, "magnetic_order": "ferromagnetic", "kind_of_order_is_decided_in_this_method": false}, "notes_on_the_results": {"notes": ["Both edges belong to the majority spin.", "The valence bands are as high at a point near k = (0.17, 0.28, 0), to within 0.01 eV.", "The conduction bands are as low at the zone-boundary point k = (0, 0.5, 0.5), to within 0.01 eV.", "The remaining notes are on the crystal's structure and ground state.", "Its Eu has a moment of about 6 μB, which marks it as trivalent, or nearly so. The real trivalent ion has no moment in its ground state, since its orbital moment, which is left out here, cancels its spin. r²SCAN+rVV10 also puts its one empty majority-spin 4f level at or just above the Fermi level, which closes any real gap or makes it far too narrow.", "The magnetic order is undecided, since the lowest states are too close to rank with confidence."]}, "run_times": {"this_property": ["HSE06 single point with band energies (78 atoms, 12 k-points, bands at 8 k-points, spin-polarised): 3.4 min on 32 vCPUs (Intel Xeon)."]}}